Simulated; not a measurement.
{"material": "amorphous C₅₆H₂₈Si₁₁O₅ at 1.690 g/cm³", "family": "covalent amorphous films", "design": {"base": "C", "second": "O", "second_percent": 5, "third": "H", "third_percent": 28, "fourth": "Si", "fourth_percent": 11, "packing": 65}, "nominal_atomic_percent": {"C": 56.0, "H": 28.0, "O": 5.0, "Si": 11.0}, "method": "One cell of this glass, which learned potentials quenched from the melt and DFT then relaxed. One cell's values scatter about the glass's. Springs hindered gas molecules from forming while it was hot, and O from bonding to C or H. The density is an input. So fast a quench leaves far more dangling bonds than a real film has, and the composition may really crystallise or unmix. VASP then calculated the cells in r²SCAN+rVV10 at one k-point, without spin. A cell counts as relaxed if no force is over 0.15 eV/Å. A learned potential proposes how the ions follow a strain or a field, and directions in which it slides are pinned. That can leave one cell's modulus a fifth too high. The moduli are Voigt's averages, an upper bound. Neighbours are counted within 0.4 Å of the sum of their covalent radii but not across four-membered rings, and their means are over the atoms other than hydrogen. The mean bond length averages each kind of bond's median, and leaves out bonds to hydrogen. The formation energy is from the elements' crystals and molecules, whose runs had their own cutoff and k-meshes, with no correction. The electrons' responses are plain r²SCAN's. The spectrum is of independent electrons on a finer mesh, with the empty bands raised by HSE06's shift. The index is at 633 nm, from ε∞ in a finite field, with that spectrum's dispersion. A defect's absorption can pull a cell's index below √ε∞.", "check_against_measurements": {"summary": "Against measurements on deposited films, at their measured densities, this method's mean error, and its root-mean-square error in a change, were: Young's modulus 15% high and 31% (9 cases, and 4 with no value); index 31% high and 76% (10 cases, and 7 with no value); dielectric constant κ 4% low and 23% (13 cases, and 1 with no value). Over amorphous materials of all sorts, they were 1% high and 2% for 50 bond lengths, and 1% high and 13% for 53 coordination numbers. The index did no better than predicting no change. No formation energy or thermal conductivity was compared.", "properties": {"Young's modulus": {"bar": "missed, with an error in a change of 31%, against a bar of 22% and 143% for predicting no change", "least_change_taken_as_resolved": "37%"}, "dielectric constant κ": {"bar": "missed, with an error in a change of 23%, against a bar of 15% and 40% for predicting no change", "least_change_taken_as_resolved": "27%"}, "mean bond length": {"bar": "missed, with an error in a change of 2.7% among films, against a bar of 2% and 22% for predicting no change", "least_change_taken_as_resolved": "4%"}, "mean coordination number": {"bar": "missed, with an error in a change of 13% (15% among films), against a bar of 10% and 69% for predicting no change", "least_change_taken_as_resolved": "17%"}}, "failed": {"refractive index": "an error in a change of 76%, against a bar of 3.5% and 18% for predicting no change"}}, "atoms_in_the_cell": {"C": 68, "H": 34, "O": 6, "Si": 14}, "density_g_per_cm3": 1.69, "youngs_modulus_gpa": 66.557, "mean_coordination": 3.25, "mean_bond_length_angstrom": 1.595, "formation_energy_ev_per_atom": 0.016, "pressure_gpa": 0.463, "bulk_modulus_gpa": 51.673, "shear_modulus_gpa": 25.891, "hse06_gap_between_levels_at_gamma_ev": 0.523, "failures": ["It gave no response to a field. Its ε∞ was very uneven or far too large, as a level in the gap can make it, and is left out."], "structure_from_the_learned_potential": {"cubic_cell_side_angstrom": 10.961, "positions_angstrom": {"C": [[4.991, 1.68, 8.363], [4.552, 1.922, 2.82], [4.557, 3.431, 2.855], [3.435, 5.244, 6.266], [4.767, 2.578, 0.558], [7.142, 5.74, 0.795], [6.26, 4.597, 4.309], [3.183, 8.791, 4.986], [2.58, 9.582, 0.369], [6.222, 2.334, 10.794], [4.236, 3.805, 1.376], [3.274, 9.052, 1.465], [1.265, 6.543, 3.693], [2.074, 9.672, 5.281], [4.607, 6.328, 8.124], [9.905, 2.241, 3.927], [8.65, 3.274, 0.179], [2.896, 9.488, 2.721], [4.743, 0.233, 8.437], [3.723, 8.906, 3.717], [1.642, 6.26, 5.0], [6.77, 4.794, 10.84], [4.465, 8.228, 1.624], [7.303, 3.408, 0.032], [4.864, 7.362, 10.283], [10.796, 1.206, 3.556], [6.909, 7.354, 2.491], [10.263, 5.906, 5.622], [4.761, 3.916, 7.851], [0.352, 10.465, 6.906], [6.134, 8.005, 3.435], [9.236, 5.815, 6.723], [3.216, 9.369, 10.072], [9.966, 1.508, 6.216], [9.817, 1.187, 1.378], [5.228, 7.467, 0.703], [6.43, 6.88, 1.253], [4.741, 1.48, 1.577], [2.681, 3.95, 1.25], [5.995, 2.452, 9.242], [1.449, 10.484, 4.283], [9.615, 0.718, 10.93], [10.881, 6.46, 3.347], [9.698, 2.216, 0.235], [4.4, 2.567, 7.513], [0.421, 0.432, 4.592], [1.818, 10.326, 2.956], [5.198, 6.241, 9.403], [10.898, 0.525, 5.901], [6.692, 0.971, 0.488], [0.657, 5.906, 5.93], [1.056, 10.862, 1.866], [5.944, 3.838, 3.268], [9.511, 2.393, 5.233], [3.531, 7.684, 5.861], [9.912, 6.163, 4.299], [0.011, 0.815, 2.206], [2.308, 9.023, 7.615], [5.851, 4.998, 9.763], [2.985, 6.404, 5.637], [1.564, 9.669, 6.559], [5.442, 0.279, 1.07], [5.609, 3.887, 8.947], [4.814, 8.278, 3.013], [1.419, 10.419, 0.559], [4.076, 8.381, 9.652], [6.691, 8.458, 4.749], [4.32, 5.177, 7.354]], "H": [[9.523, 2.915, 3.171], [4.641, 1.313, 3.709], [3.835, 3.876, 3.542], [8.866, 6.153, 4.028], [2.0, 6.83, 2.951], [8.223, 5.938, 6.339], [0.969, 5.709, 6.947], [4.878, 10.706, 0.309], [10.574, 6.691, 2.337], [6.743, 3.437, 2.649], [5.706, 10.532, 1.852], [2.229, 2.951, 1.266], [5.511, 5.03, 4.96], [9.285, 4.868, 7.27], [3.008, 4.308, 5.926], [8.818, 3.18, 5.499], [9.147, 4.239, 0.207], [4.051, 2.385, 10.71], [1.666, 8.571, 8.373], [7.736, 10.863, 9.144], [3.703, 2.284, 6.735], [2.529, 4.4, 9.49], [4.708, 4.751, 1.125], [7.932, 7.109, 2.74], [9.642, 1.621, 7.245], [7.952, 5.451, 1.455], [6.982, 2.252, 8.788], [7.204, 1.323, 1.391], [2.312, 4.449, 2.15], [5.174, 10.817, 9.37], [10.653, 2.648, 10.913], [8.931, 1.206, 2.002], [7.296, 4.812, 4.534], [6.385, 7.828, 5.589]], "O": [[8.561, 7.5, 9.12], [8.138, 9.282, 0.138], [1.85, 6.581, 10.804], [10.069, 7.167, 0.263], [0.004, 6.624, 8.805], [10.377, 9.303, 9.754]], "Si": [[0.993, 0.778, 8.348], [1.932, 4.865, 10.767], [5.544, 9.887, 7.301], [6.293, 10.381, 5.053], [2.926, 10.542, 8.672], [9.234, 8.314, 10.372], [7.995, 10.888, 10.607], [9.671, 7.167, 7.936], [8.393, 9.332, 4.798], [4.024, 8.043, 7.677], [0.24, 6.261, 10.4], [7.771, 10.409, 7.033], [0.118, 10.758, 10.207], [9.765, 9.282, 6.896]]}}, "structure_relaxed_by_dft": {"cubic_cell_side_angstrom": 10.961, "positions_angstrom": {"C": [[5.0, 1.716, 8.39], [4.536, 1.913, 2.817], [4.545, 3.425, 2.855], [3.466, 5.265, 6.226], [4.766, 2.58, 0.55], [7.16, 5.791, 0.758], [6.255, 4.593, 4.296], [3.124, 8.783, 4.961], [2.503, 9.555, 0.356], [6.221, 2.366, 10.804], [4.213, 3.795, 1.377], [3.216, 9.02, 1.444], [1.228, 6.493, 3.65], [2.059, 9.709, 5.26], [4.602, 6.366, 8.108], [9.866, 2.282, 3.887], [8.662, 3.315, 0.122], [2.846, 9.472, 2.699], [4.765, 0.275, 8.509], [3.657, 8.855, 3.692], [1.643, 6.235, 4.956], [6.777, 4.829, 10.824], [4.416, 8.211, 1.591], [7.311, 3.445, 0.022], [4.831, 7.373, 10.272], [10.787, 1.263, 3.529], [6.903, 7.38, 2.465], [10.286, 5.834, 5.644], [4.753, 3.943, 7.847], [0.467, 10.657, 6.914], [6.059, 7.958, 3.396], [9.319, 5.751, 6.799], [3.196, 9.377, 10.079], [9.94, 1.578, 6.192], [9.812, 1.232, 1.343], [5.232, 7.497, 0.68], [6.457, 6.945, 1.207], [4.733, 1.473, 1.572], [2.654, 3.877, 1.261], [6.002, 2.493, 9.255], [1.438, 10.537, 4.265], [9.642, 0.778, 10.879], [10.835, 6.361, 3.341], [9.718, 2.269, 0.218], [4.41, 2.587, 7.509], [0.436, 0.516, 4.573], [1.785, 10.336, 2.936], [5.178, 6.267, 9.389], [10.915, 0.636, 5.888], [6.699, 0.999, 0.498], [0.689, 5.876, 5.917], [1.024, 10.884, 1.851], [5.938, 3.823, 3.26], [9.462, 2.435, 5.193], [3.481, 7.699, 5.868], [9.895, 6.053, 4.323], [0.005, 0.855, 2.181], [2.333, 9.154, 7.634], [5.853, 5.035, 9.746], [2.986, 6.411, 5.584], [1.596, 9.787, 6.55], [5.457, 0.276, 1.072], [5.613, 3.921, 8.943], [4.737, 8.212, 2.985], [1.375, 10.42, 0.539], [4.037, 8.374, 9.666], [6.521, 8.337, 4.737], [4.324, 5.205, 7.34]], "H": [[9.466, 2.939, 3.122], [4.618, 1.305, 3.714], [3.825, 3.881, 3.545], [8.843, 6.001, 4.066], [1.937, 6.785, 2.882], [8.276, 5.813, 6.473], [1.029, 5.707, 6.934], [4.906, 10.683, 0.309], [10.499, 6.553, 2.329], [6.734, 3.393, 2.649], [5.74, 10.541, 1.866], [2.239, 2.857, 1.259], [5.5, 5.045, 4.93], [9.45, 4.823, 7.374], [3.064, 4.317, 5.873], [8.74, 3.203, 5.448], [9.165, 4.285, 0.093], [4.053, 2.377, 10.695], [1.665, 8.629, 8.333], [7.698, 10.938, 9.139], [3.735, 2.285, 6.717], [2.546, 4.333, 9.508], [4.654, 4.758, 1.118], [7.91, 7.117, 2.767], [9.568, 1.659, 7.21], [7.968, 5.501, 1.426], [6.979, 2.294, 8.777], [7.205, 1.353, 1.408], [2.252, 4.35, 2.167], [5.236, 10.876, 9.431], [10.683, 2.706, 10.92], [8.912, 1.227, 1.952], [7.291, 4.802, 4.537], [6.006, 7.762, 5.523]], "O": [[8.671, 7.491, 9.161], [8.208, 9.346, 0.112], [1.932, 6.525, 10.866], [10.205, 7.292, 0.283], [0.124, 6.659, 8.839], [10.419, 9.385, 9.682]], "Si": [[1.08, 0.952, 8.361], [1.928, 4.804, 10.778], [5.481, 9.961, 7.277], [6.482, 10.325, 5.141], [2.953, 10.613, 8.72], [9.32, 8.384, 10.37], [8.014, 10.952, 10.589], [9.779, 7.174, 7.942], [8.278, 8.761, 5.322], [4.024, 8.108, 7.639], [0.34, 6.334, 10.432], [7.694, 9.528, 7.331], [0.155, 10.839, 10.154], [9.945, 9.328, 6.981]]}}, "run_times": ["melt and quenches on learned NEPs in LAMMPS, and an anneal on PET-MAD-S 1.6, 6 runs (120 to 123 atoms): 3,406 to 7,183 s each on 4 vCPUs (AMD EPYC, Intel Xeon).", "r²SCAN+rVV10 relaxation in VASP, 5 runs (120 to 123 atoms): 306 to 1,178 s each on 16 vCPUs (AMD EPYC, Intel Xeon).", "r²SCAN response to a field in VASP, 4 runs (121 to 123 atoms): 1,753 to 2,627 s each on 16 vCPUs (AMD EPYC).", "a step, with no result, 4 runs: 9,788 to 16,373 s each on 16 vCPUs (AMD EPYC).", "r²SCAN+rVV10 elastic constants in VASP, 5 runs (120 to 123 atoms): 769 to 1,408 s each on 16 vCPUs (AMD EPYC, Intel Xeon).", "HSE06 levels in VASP, 4 runs (121 to 123 atoms): 82 to 134 s each on 16 vCPUs (AMD EPYC, Intel Xeon).", "r²SCAN optical spectrum in VASP, 4 runs (121 to 123 atoms): 475 to 748 s each on 16 vCPUs (AMD EPYC, Intel Xeon).", "r²SCAN+rVV10 force constants in VASP, with no result: 473 s on 16 vCPUs (Intel Xeon).", "r²SCAN+rVV10 force constants in VASP (123 atoms): 796 s on 16 vCPUs (AMD EPYC)."]}